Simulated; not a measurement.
{"formula": "CsLaMgSe3", "space_group": "Cmcm", "property": "refractive index and optical absorption", "method": {"name": "r²SCAN+rVV10 by independent particles, moved to HSE06's gap, without excitons, local fields, phonons or spin–orbit coupling", "program": "dft", "known_error": "In our tests on 54 crystals with direct gaps over 1.2 eV, it missed the refractive index measured below the gap by 3% on average, while Abbe numbers were about a quarter too high, and absorption near the edge was often only half the measured."}, "notes": ["r²SCAN+rVV10 misplaces the f levels of La, so the transitions from or to them are unreliable.", "The onsets share the error of HSE06's gap. In our tests on 150 semiconductors to which it gave 1 to 4 eV, HSE06 missed the measured gap by 0.3 eV on average, and was up to about 1 eV too narrow in ionic ones.", "Coordinates of k are in the reciprocal axes of the conventional cell.", "The remaining notes are on the crystal's structure and ground state.", "The gap in r²SCAN+rVV10 is typically 20 to 30% too narrow, by our tests."], "caution": "Some of these results are doubtful; see the notes after them.", "values": {"refractive_index_at_long_wavelengths": 2.17, "electronic_permittivity": 4.69, "refractive_index_at_589_nm": 2.28, "refractive_index_at_589_nm_by_polarisation": {"along a": 2.33, "along b": 2.2, "along c": 2.3}, "birefringence_at_long_wavelengths": 0.104, "birefringence_at_589_nm": 0.131, "abbe_number": 13, "onset_of_direct_absorption_at_1_per_μm_eV": 3.49, "onset_above_band_gap_eV": 0.12, "onset_of_direct_absorption_at_10_per_μm_eV": 3.83, "direct_absorption_at_589_nm_per_μm": 0, "efficiency_of_an_ideal_solar_cell_0.5_μm_thick_by_direct_absorption_percent": 1.3}, "structure": {"cell": {"a": 4.419, "b": 15.62, "c": 11.677}, "sites": [["Cs", "4c", 0, 0.2602, 0.25], ["La", "4a", 0, 0, 0], ["Mg", "4c", 0, 0.5399, 0.25], ["Se", "4c", 0, 0.9468, 0.25], ["Se", "8f", 0, 0.3778, 0.5629]], "relaxed_in": "r²SCAN+rVV10", "starting_structure": "a calculated one from the Alexandria database"}, "ground_state": {"method": "r²SCAN+rVV10", "program": "dft", "energy_above_hull_meV_per_atom": 24, "magnetic_order": "none"}, "notes_on_the_results": {"notes": ["Every transition is moved up by 0.45 eV, which makes the least direct gap 3.46 eV, as in HSE06. The band gap in HSE06 is 3.37 eV, and without phonons nothing is absorbed between the two.", "The transition across r²SCAN+rVV10's least direct gap, at the zone-boundary point k = (0, 1, 0), is allowed: its Kane energy 2|p|²/m is 1.11 eV, as a mean over polarisations (3.3 along a, 0.00 along b and 0.00 along c). That is summed over the 2 transitions within about 0.03 eV of the lowest.", "Some polarisation reaches 1 per μm at 3.46 eV, and at 3.77 eV all of them do, a spread of 0.31 eV. By axis, it is first reached at 3.46 eV along a, 3.77 eV along b and 3.56 eV along c.", "Up to 10 eV, the mean ε₂, smoothed by 0.1 eV, has peaks of 6.2 at 5.3 eV and 7.7 at 6.7 eV.", "Spin–orbit coupling, which is left out, narrows the least direct gap by 0.12 eV, and may move the onsets by as much."]}, "run_times": {"this_property": ["HSE06 single point with band energies (12 atoms, 24 k-points, bands at 5 k-points): 18 s on 16 vCPUs (AMD EPYC).", "r²SCAN+rVV10 single point with independent-particle optics (12 atoms, 40 k-points, 20-point k-mesh for the optics, 172 bands, k·p interpolation between the k-points): 1.8 min on 4 vCPUs (AMD EPYC).", "r²SCAN+rVV10 single point with independent-particle optics (12 atoms, 40 k-points, 1 k-point for the optics, 53 empty bands): 37 s on 4 vCPUs (AMD EPYC).", "Together these used 14 vCPU-minutes."]}}